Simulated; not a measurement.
{"formula": "Pt3Sn", "space_group": "Pm-3m", "property": "vacancy", "of": {"defect": "Sn vacancy", "charge": 0}, "method": {"name": "r²SCAN supercell, relaxed in a fixed cell", "program": "dft", "known_error": "In 25 pure metals the vacancy's energy was 0.3 eV from the measured one on average and up to 1.1 eV off; no alloy or metallic compound was checked, and of magnetic compounds only two oxides, whose O vacancies were 0.3 and 0.9 eV too high."}, "notes": ["It is in a supercell of 48 atoms that repeats every 9.9 Å.", "In the compound the chemical potential of Sn is at most its element's, and wherever it is lower, the vacancy costs less by as much.", "The values leave out spin–orbit coupling."], "caution": "Some of these results are doubtful; see the notes after them.", "values": {"formation_energy_with_its_atom_put_in_its_element_eV": 2.29, "the_same_with_no_atom_moved_eV": 2.56, "element_as": "grey Sn (space group Fd-3m)", "change_of_net_moment_muB": 0.0}, "structure": {"cell": {"a": 4.025}, "sites": [["Pt", "3c", 0, 0.5, 0.5], ["Sn", "1a", 0, 0, 0]], "relaxed_in": "r²SCAN", "starting_structure": "a measured one from the Crystallography Open Database"}, "ground_state": {"method": "r²SCAN", "program": "dft", "energy_above_hull_meV_per_atom": 0, "magnetic_order": "none"}, "notes_on_the_results": {"notes": ["Relaxing moves the nearest atoms: 12 Pt by 0.07 Å inwards on average.", "The defect shifts the Fermi level of so small a cell, so the energy can lie 0.5 eV above a lone defect's.", "A learned potential (PET-OMat) gave DFT its first guess, and found no other low minimum by pushing the atoms around this vacancy.", "The remaining notes are on the crystal's structure and ground state.", "Spin–orbit coupling takes the ground state's density of states at the Fermi level from 0.30 to 0.37 per eV per atom."]}, "run_times": {"this_property": ["The learned potential PET-OMat, relaxations of a supercell with a vacancy (47 atoms, 1 defect position): 24 s on 16 vCPUs (Intel Xeon).", "r²SCAN relaxation in a fixed cell, 2 runs (3×3×3 k-mesh): 2.2 min (48 atoms, 3 steps) and 2.5 min (47 atoms, 4 steps) on 16 vCPUs (AMD EPYC).", "r²SCAN single point, 4 runs (47 atoms): from 35 s (3×3×3 k-mesh) to 4.4 min (192 k-points) on 16 vCPUs (AMD EPYC), summing to 9.0 min.", "r²SCAN single point, 2 runs (4 atoms): 7 s (324 k-points) and 36 s (2,304 k-points) on 4 vCPUs (AMD EPYC).", "Together these used 3.8 vCPU-hours.", "Its runs, timed or not, include those on the perfect crystal, but not any shared ones behind its element's energy."]}}